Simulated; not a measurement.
{"material": "AlN with Mg on 12.5% of the cation sites and Hf on 12.5% of the cation sites, with the dopants filling adjacent basal planes in turn, stress-free", "series": ["AlN with 6 Mg on cation sites and 6 Hf on cation sites, in a cell of 48 formula units, stress-free: the dopants' arrangement changes", "AlN with n Mg on cation sites and n Hf on cation sites, in a cell of 48 formula units, with the dopants filling adjacent basal planes in turn, stress-free: the number n changes"], "method": "Plane-wave PAW DFT in our DFT code, with static nuclei, in a neutral periodic cell of 48 formula units, Al36Mg6Hf6N48. Structures were searched with the learned potential PET-MAD, which also proposed the steps, and relaxed on r²SCAN+rVV10's forces at the k-point (¼, ¼, ¼). Values in r²SCAN, PBEsol and LDA are each relaxed again in that functional, on its own lattice, and HSE06's are single points on the r²SCAN+rVV10 structures. Energies, gaps and charges are taken on four k-points that include Γ, after a search for lower electronic states, which also tries spin in the main method, and in the others if the gap is narrow. A gap is between the last filled and the first empty level there, a defect's included. The smooth cutoff is centred at 570 eV, or 510 eV in HSE06. The cell's size and c/a are free, and it keeps its hexagonal or cubic shape. Coordinations are Hoppe's effective ones, with their weighted bond lengths. The layered structure is the wurtzite's own cell, relaxed with each column's mean buckling held at zero, so it needn't be a minimum. Rock salt and zinc blende have a quasi-random arrangement of their own. Two cells' levels are lined up by the mean electrostatic potential at their N atoms. There is no vibrational, surface or interface energy.", "known_errors": ["The checks against measurements give mean differences, for r²SCAN+rVV10 unless another method is named. Our marks were set beforehand. A value's is in brackets, and changes between compositions or stresses have to be within 50% of their size, with 80% going the right way.", "The lattice constant a, against AlScN and GaScN films: 0.8% off on 13 values (mark 1%); the changes are 31% off; 9 of 9 go the right way. This met our marks.", "The ratio c/a, against AlScN, AlBN, GaScN and ZnMgO films: 0.9% off on 20 values (mark 1.5%); the changes are 33% off; 12 of 12 go the right way. This met our marks.", "The HSE06 gap, against AlScN, AlBN, AlYN and ZnMgO films: 12% off on 13 values (mark 10%); the changes are 39% off; 7 of 8 go the right way. This missed our marks.", "The dopant's share past which rock salt is lower than wurtzite, against where it first appears in films: 33% off on 4 values (mark 25%). This missed our marks. It's 49% against 35 to 40% in AlScN, 37% against 58% in ZnMgO, and 19% against 30% in AlCrN.", "Other dopants weren't checked, nor the effects of vacancies or strain.", "VASP's r²SCAN+rVV10 differs by 1% on 7 energies (of 339 meV per formula unit on average).", "In undoped crystals, on 33 energies (of 350 meV per formula unit on average), the differences from the RPA are 3% for r²SCAN+rVV10, 5% for r²SCAN, 9% for PBEsol, 6% for LDA and 4% for HSE06.", "A doped cell's stress-free phases are searched twice, the second time harder. So a lower form may remain.", "Another quasi-random arrangement of the dopants changed 36 energies between phases by 5% on average, and 27 meV per formula unit at most."], "energy_over_the_wurtzite_phase_meV_per_formula_unit": {"layered hexagonal (held flat)": {"r²SCAN+rVV10": 158.1, "r²SCAN": 168.6, "PBEsol": 127.2, "LDA": 122.8, "HSE06": 154.6, "methods_agree_on_the_sign": "yes"}, "rock salt": {"r²SCAN+rVV10": 140.0, "r²SCAN": 184.5, "PBEsol": 67.7, "LDA": 51.2, "HSE06": 138.0, "methods_agree_on_the_sign": "yes"}, "zinc blende": {"r²SCAN+rVV10": 38.5, "r²SCAN": 38.6, "PBEsol": 37.9, "LDA": 39.6, "HSE06": 40.5, "methods_agree_on_the_sign": "yes"}}, "lowest_of_these": {"r²SCAN+rVV10": "wurtzite", "r²SCAN": "wurtzite", "PBEsol": "wurtzite", "LDA": "wurtzite", "HSE06": "wurtzite"}, "changes": {"from": "AlN with Mg on 12.5% of the cation sites and Hf on 12.5% of the cation sites, stress-free", "the wurtzite phase's own energy, in meV per formula unit": {"r²SCAN+rVV10": 13.7, "r²SCAN": 13.1, "PBEsol": 9.9, "LDA": 9.4, "HSE06": 16.9, "methods_agree_on_the_sign": "yes"}, "the layered hexagonal (held flat) phase's energy over the wurtzite phase's, in meV per formula unit": {"r²SCAN+rVV10": 47.5, "r²SCAN": 47.8, "PBEsol": 46.2, "LDA": 48.2, "HSE06": 44.6, "methods_agree_on_the_sign": "yes"}, "the rock salt phase's energy over the wurtzite phase's, in meV per formula unit": {"r²SCAN+rVV10": -13.7, "r²SCAN": -13.2, "PBEsol": -9.9, "LDA": -9.4, "HSE06": -17.0, "methods_agree_on_the_sign": "yes"}, "the zinc blende phase's energy over the wurtzite phase's, in meV per formula unit": {"r²SCAN+rVV10": -13.7, "r²SCAN": -13.1, "PBEsol": -9.9, "LDA": -9.5, "HSE06": -17.0, "methods_agree_on_the_sign": "yes"}, "the wurtzite phase's gap, in eV": {"r²SCAN+rVV10": 0.12, "r²SCAN": 0.12, "PBEsol": 0.11, "LDA": 0.14, "HSE06": 0.08, "methods_agree_on_the_sign": "yes"}, "the wurtzite phase's last filled and first empty levels, in eV": {"HSE06": [-0.13, -0.04]}}, "phases": {"wurtzite": {"search": "PET-MAD relaxed 51 starts, of which 51 kept this phase, and r²SCAN+rVV10 refined 2.", "r²SCAN+rVV10": {"a_A": 3.176, "c_A": 5.124, "c_over_a": 1.613, "mean_u": 0.3799, "least_and_most_buckling_of_a_column_A": [0.55, 0.7], "volume_per_cation_site_A3": 22.38, "by_element": {"Mg": {"coordination": 3.9, "bond_A": 2.014, "bader_charge_e": 1.69}, "Al": {"coordination": 4.0, "bond_A": 1.91, "bader_charge_e": 2.5}, "Hf": {"coordination": 3.9, "bond_A": 2.006, "bader_charge_e": 2.25}, "N": {"coordination": 3.9, "bond_A": 1.931, "bader_charge_e": -2.36}}}, "r²SCAN": {"a_A": 3.181, "c_A": 5.132}, "PBEsol": {"a_A": 3.184, "c_A": 5.13}, "LDA": {"a_A": 3.157, "c_A": 5.089}, "gap_eV": {"r²SCAN+rVV10": 2.61, "r²SCAN": 2.63, "PBEsol": 2.22, "LDA": 2.21, "HSE06": 3.37}}, "layered hexagonal (held flat)": {"r²SCAN+rVV10": {"a_A": 3.411, "c_A": 4.193, "c_over_a": 1.229, "mean_u": 0.5, "least_and_most_buckling_of_a_column_A": [0.0, 0.0], "volume_per_cation_site_A3": 21.12, "by_element": {"Mg": {"coordination": 4.4, "bond_A": 2.006, "bader_charge_e": 1.71}, "Al": {"coordination": 4.8, "bond_A": 1.988, "bader_charge_e": 2.52}, "Hf": {"coordination": 4.6, "bond_A": 2.036, "bader_charge_e": 2.34}, "N": {"coordination": 4.7, "bond_A": 1.997, "bader_charge_e": -2.39}}}, "r²SCAN": {"a_A": 3.416, "c_A": 4.199}, "PBEsol": {"a_A": 3.42, "c_A": 4.194}, "LDA": {"a_A": 3.393, "c_A": 4.155}, "gap_eV": {"r²SCAN+rVV10": 3.08, "r²SCAN": 3.11, "PBEsol": 2.6, "LDA": 2.55, "HSE06": 3.88}, "last_filled_and_first_empty_levels'_shifts_from_the_wurtzite_phase_eV": {"HSE06": [0.22, 0.73]}}, "rock salt": {"search": "PET-MAD relaxed 51 starts, of which 51 kept this phase, and r²SCAN+rVV10 refined 2.", "r²SCAN+rVV10": {"a_A": 4.157, "volume_per_cation_site_A3": 17.96, "by_element": {"Al": {"coordination": 5.8, "bond_A": 2.047, "bader_charge_e": 2.53}, "Hf": {"coordination": 5.9, "bond_A": 2.138, "bader_charge_e": 2.4}, "Mg": {"coordination": 5.9, "bond_A": 2.138, "bader_charge_e": 1.71}, "N": {"coordination": 5.8, "bond_A": 2.068, "bader_charge_e": -2.41}}}, "r²SCAN": {"a_A": 4.163}, "PBEsol": {"a_A": 4.164}, "LDA": {"a_A": 4.129}, "gap_eV": {"r²SCAN+rVV10": 2.39, "r²SCAN": 2.42, "PBEsol": 1.89, "LDA": 1.83, "HSE06": 3.11}, "last_filled_and_first_empty_levels'_shifts_from_the_wurtzite_phase_eV": {"HSE06": [0.15, -0.11]}}, "zinc blende": {"search": "PET-MAD relaxed 51 starts, of which 51 kept this phase, and r²SCAN+rVV10 refined 2.", "r²SCAN+rVV10": {"a_A": 4.476, "volume_per_cation_site_A3": 22.42, "by_element": {"Al": {"coordination": 4.0, "bond_A": 1.902, "bader_charge_e": 2.49}, "Hf": {"coordination": 4.0, "bond_A": 2.031, "bader_charge_e": 2.29}, "Mg": {"coordination": 4.0, "bond_A": 2.056, "bader_charge_e": 1.69}, "N": {"coordination": 3.9, "bond_A": 1.929, "bader_charge_e": -2.36}}}, "r²SCAN": {"a_A": 4.482}, "PBEsol": {"a_A": 4.485}, "LDA": {"a_A": 4.448}, "gap_eV": {"r²SCAN+rVV10": 2.58, "r²SCAN": 2.61, "PBEsol": 2.12, "LDA": 2.13, "HSE06": 3.29}, "last_filled_and_first_empty_levels'_shifts_from_the_wurtzite_phase_eV": {"HSE06": [-0.21, -0.3]}}}, "r²SCAN+rVV10_structure_of_the_wurtzite_phase": {"cell_A": [[9.528, 0.0, 0.0], [0.0, 11.003, 0.0], [0.0, 0.0, 10.247]], "fractional_positions": {"Mg": "0.9935 0.9999 0.9990; 0.1682 0.2507 0.0004; 0.4986 0.2507 0.0004; 0.3333 0.4945 0.0029; 0.6729 0.0001 0.9990; 0.8333 0.7560 0.0023", "Al": "0.0038 0.1647 0.2594; 0.1704 0.4141 0.2608; 0.9982 0.0000 0.4993; 0.1662 0.2495 0.4999; 0.0019 0.1649 0.7423; 0.1680 0.4152 0.7420; 0.9969 0.6678 0.2623; 0.1637 0.9197 0.2619; 0.0016 0.4997 0.5006; 0.1672 0.7506 0.5018; 0.9973 0.6673 0.7365; 0.1647 0.9195 0.7370; 0.3334 0.1709 0.2604; 0.4963 0.4141 0.2608; 0.3333 0.0009 0.5006; 0.5005 0.2495 0.4999; 0.3333 0.1695 0.7410; 0.4986 0.4152 0.7420; 0.3334 0.6638 0.2617; 0.5030 0.9197 0.2619; 0.3334 0.4996 0.5004; 0.4995 0.7506 0.5017; 0.3334 0.6652 0.7397; 0.5019 0.9195 0.7371; 0.6629 0.1647 0.2594; 0.8334 0.4144 0.2636; 0.6685 0.0000 0.4993; 0.8334 0.2474 0.5002; 0.6648 0.1650 0.7423; 0.8333 0.4142 0.7313; 0.6699 0.6678 0.2623; 0.8333 0.9176 0.2560; 0.6651 0.4996 0.5006; 0.8334 0.7520 0.4990; 0.6693 0.6672 0.7364; 0.8333 0.9174 0.7495", "Hf": "0.0029 0.4972 0.9983; 0.1624 0.7528 0.9969; 0.3332 0.0082 0.9979; 0.5044 0.7529 0.9969; 0.8334 0.2409 0.9966; 0.6637 0.4972 0.9983", "N": "0.0011 0.9998 0.2056; 0.1669 0.2505 0.2063; 0.9998 0.1666 0.4450; 0.1667 0.4171 0.4461; 0.9997 0.9997 0.6835; 0.1665 0.2506 0.6844; 0.0015 0.1670 0.9236; 0.1653 0.4188 0.9244; 0.0004 0.4994 0.2046; 0.1666 0.7501 0.2022; 0.0014 0.6665 0.4466; 0.1673 0.9160 0.4464; 0.9999 0.4998 0.6862; 0.1667 0.7500 0.6884; 0.9985 0.6644 0.9226; 0.1678 0.9190 0.9226; 0.3334 0.0007 0.2047; 0.4998 0.2505 0.2063; 0.3333 0.1664 0.4458; 0.5000 0.4171 0.4461; 0.3333 0.0007 0.6860; 0.5001 0.2506 0.6843; 0.3334 0.1689 0.9222; 0.5012 0.4188 0.9243; 0.3334 0.5008 0.2069; 0.5002 0.7501 0.2022; 0.3333 0.6676 0.4465; 0.4993 0.9160 0.4464; 0.3333 0.5005 0.6858; 0.5000 0.7501 0.6884; 0.3335 0.6683 0.9275; 0.4986 0.9190 0.9227; 0.6656 0.9999 0.2056; 0.8334 0.2495 0.2043; 0.6669 0.1666 0.4450; 0.8333 0.4167 0.4470; 0.6669 0.9998 0.6835; 0.8333 0.2485 0.6852; 0.6653 0.1672 0.9235; 0.8333 0.4138 0.9194; 0.6664 0.4994 0.2046; 0.8334 0.7481 0.2068; 0.6653 0.6665 0.4466; 0.8333 0.9164 0.4433; 0.6667 0.4998 0.6861; 0.8333 0.7499 0.6835; 0.6682 0.6642 0.9224; 0.8331 0.9147 0.9260"}}, "run_times": ["one phase's search with PET-MAD, and its r²SCAN+rVV10 relaxations in our DFT code, 2 runs (96 atoms): 123 to 202 s each on 8 vCPUs (Intel Xeon).", "one phase's search with PET-MAD, and its r²SCAN+rVV10 relaxations in our DFT code, 4 runs (96 atoms): 171 to 260 s each on 4 vCPUs (AMD EPYC).", "one route's r²SCAN+rVV10 relaxations and elastic bands in our DFT code, with starts and steps from PET-MAD (96 atoms): 887 s on 8 vCPUs (AMD EPYC 9755).", "r²SCAN+rVV10 single points in our DFT code, with a search for lower electronic states and Bader charges (96 atoms): 726 s on 8 vCPUs (AMD EPYC 9755).", "the phases, bands and saddle relaxed again in r²SCAN, in our DFT code, with steps from PET-MAD (96 atoms): 358 s on 8 vCPUs (AMD EPYC 9755).", "r²SCAN single points in our DFT code, with a search for lower electronic states (96 atoms): 424 s on 8 vCPUs (AMD EPYC 9755).", "the phases, bands and saddle relaxed again in PBEsol, in our DFT code, with steps from PET-MAD (96 atoms): 350 s on 8 vCPUs (AMD EPYC 9755).", "PBEsol single points in our DFT code, with a search for lower electronic states (96 atoms): 88 s on 8 vCPUs (AMD EPYC 9755).", "the phases, bands and saddle relaxed again in LDA, in our DFT code, with steps from PET-MAD (96 atoms): 310 s on 8 vCPUs (AMD EPYC 9755).", "LDA single points in our DFT code, with a search for lower electronic states (96 atoms): 97 s on 8 vCPUs (AMD EPYC 9755).", "HSE06 single points in our DFT code, with a search for lower electronic states (96 atoms): 40 s on one H100."]}